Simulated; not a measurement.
{"material": "amorphous Si₂₉Ge₂₃S₂₄Se₂₄", "nominal_atomic_percent": {"Ge": 23.0, "S": 24.0, "Se": 24.0, "Si": 29.0}, "how_its_cells_were_made": "A learned potential (a NEP) cooled 6 melts of about 100 atoms (starting temperature 1200 K) at 0.7 K/ps, under 0.3 GPa, and another, PET-MAD, annealed them. VASP, in r²SCAN+rVV10 without spin, then relaxed each glass's atoms and volume at 0 K. The melts were cooled under a load, which was chosen to bring six trial glasses near their measured densities. So fast a quench leaves more disorder than a real glass has, and the composition may really crystallise or unmix.", "cells": 6, "density": {"method": "The volume that VASP's r²SCAN+rVV10 gave after the learned potential's quench.", "known_error": "It was about 4% under the measured density in 32 chalcogenide glasses and films.", "g_per_cm3": 3.3}, "thermal_conductivity": {"method": "Calculated by the harmonic theory of Allen and Feldman, in r²SCAN+rVV10 without spin, by our plane-wave PAW DFT code. That relaxed each cell's atoms again at its volume, to 0.003 eV/Å, and found its force constants by perturbation theory, at 300 eV and Γ. They were interpolated to 4×4×4 wavevectors, with the long-ranged forces of the Born charges. Those forces are left out in cells 1 and 3, and the levels there are smeared by 0.05 eV. A mode's diffusivity sums its couplings to the others by the heat flux, and we gave that sum's delta function a Gaussian's standard deviation of 0.61 to 0.63 meV, which is four spacings of the lower half of the modes. The modes have Bose–Einstein statistics, and the structure is frozen at every temperature. Anharmonicity, the long free paths of sound waves, any electrons' heat and a film's interfaces are left out.", "known_error": "It usually reads low, and it failed its check on changes. For about 35 chalcogenide glasses and films at room temperature, it gave a median of about 0.75 of the measured value, and 0.6 to 1.15 for eight in ten. Most bulk selenides read about 0.7, as did Ge₂Sb₂Te₅, the best-measured film, while one laboratory's films and two Te-rich glasses mostly read high. It followed the changes among bulk Ge–Ga–Se glasses, but among like tellurides it did worse than assuming none. Other temperatures are unchecked, and many such glasses soften or crystallise below 600 K.", "numerical_tests": "In tests on about ten chalcogenide cells, another k-point moved the value at 300 K by up to 4%, and the recommended 500 eV by about 1% at most. Leaving out the Born charges' forces lowered it by 2 to 6%. VASP's force constants, with our own sum, gave 7% more in one cell. Twice the atoms moved GeSe₂'s by −1 ± 3%.", "at_300_k_w_per_m_k": 0.214, "its_standard_error_over_the_cells": 0.006, "by_cell_at_300_k_w_per_m_k": {"1": 0.188, "2": 0.214, "3": 0.231, "4": 0.214, "5": 0.223, "6": 0.211}, "thermal_diffusivity_at_300_k_mm2_per_s": 0.153, "by_temperature_w_per_m_k": {"100 K": 0.176, "150 K": 0.195, "200 K": 0.205, "250 K": 0.21, "300 K": 0.214, "400 K": 0.217, "500 K": 0.219, "600 K": 0.22}, "notes_on_the_results": {"cautions": ["Cell 1: Its response to a field was very uneven, or off by over 10% by the program's estimate, so it was run again without the field."]}}, "minimum_thermal_conductivity": {"method": "Cahill and Pohl's formula, for comparison, with the speeds of sound from Voigt's averages of VASP's r²SCAN+rVV10 elastic constants. For those a learned potential proposed how the ions follow a strain.", "known_error": "It reads high. For about 35 chalcogenides, the value at 300 K was a median 1.3 times the measured one, and 1.1 to 2.1 for eight in ten. Such cells' Young's moduli average about 14% under the measured ones, so the speeds are probably a little low.", "longitudinal_and_transverse_speeds_km_per_s": [3.49, 2.03], "at_300_k_w_per_m_k": 0.46, "at_high_temperature_w_per_m_k": 0.48}, "thermodynamics": {"method": "Our harmonic sums over the same r²SCAN+rVV10 modes of our DFT code, at constant volume.", "known_error": "They weren't checked against measurements. They leave out anharmonicity, expansion, the glass transition and the configurational entropy.", "heat_capacity_j_per_g_k": {"100 K": 0.25, "150 K": 0.325, "200 K": 0.373, "250 K": 0.404, "300 K": 0.424, "400 K": 0.448, "500 K": 0.46, "600 K": 0.467}, "vibrational_entropy_at_300_k_j_per_k_and_mole_of_atoms": 30.6, "zero_point_energy_mev_per_atom": 43.2}, "vibrations": {"method": "Our sums over the same harmonic r²SCAN+rVV10 modes and Allen–Feldman diffusivities of our DFT code, with the cells pooled. A participation ratio is 1 where all atoms share a mode's energy equally.", "known_error": "They weren't checked against measurements. In four cells of various glasses, VASP's wavenumbers agreed within about 5 cm⁻¹ (root mean square). So small a cell describes the lowest band poorly, and overstates a localised mode's participation ratio.", "columns": ["per cent of the modes", "their mean diffusivity in mm²/s", "per cent of the conductivity at 300 K", "their mean participation ratio at Γ", "per cent of the infrared intensity at Γ, by the Born charges of cells 2, 4, 5 and 6"], "by_wavenumber_per_cm": {"0 to 50": [6.7, 0.469, 23.5, 0.26, 0.4], "50 to 100": [17.6, 0.271, 35.4, 0.37, 2.0], "100 to 150": [16.2, 0.182, 21.5, 0.41, 3.2], "150 to 200": [11.8, 0.114, 9.5, 0.33, 4.4], "200 to 250": [8.9, 0.068, 4.1, 0.22, 5.2], "250 to 300": [7.7, 0.034, 1.7, 0.15, 6.0], "300 to 350": [5.5, 0.02, 0.7, 0.11, 6.5], "350 to 400": [5.7, 0.028, 0.9, 0.08, 12.2], "400 to 450": [6.0, 0.022, 0.7, 0.08, 14.1], "450 to 500": [6.3, 0.041, 1.3, 0.11, 26.6], "500 to 550": [4.9, 0.024, 0.5, 0.08, 11.9], "550 to 600": [2.5, 0.013, 0.1, 0.05, 7.5], "600 to 650": [0.1, 0.004, 0.0, null, 0.0]}}, "dielectric_response": {"method": "Perturbation theory in r²SCAN+rVV10 by our DFT code, on one shifted k-point, with the ions' part from the harmonic modes at Γ. One soft mode can dominate that part in a cell, so these are medians over cells 2, 4, 5 and 6.", "known_error": "These weren't checked against measurements, and defect levels in a quenched cell's gap can inflate them. In 99 chalcogenide cells the electronic constant was a median 6% above that of a method in VASP, and the static one 9%. In cells 2, 4, 5 and 6, the program warned that the k-points may be too few for this response.", "electronic_dielectric_constant": 7.61, "static_dielectric_constant": 10.5, "mean_born_charges_e": {"Ge": 0.97, "S": -1.66, "Se": -1.42, "Si": 1.79}}, "run_times": ["r²SCAN+rVV10 relaxation, perturbation theory with a field and Allen–Feldman sums in our DFT code, 5 runs (100 atoms): 413 to 719 s each on 16 vCPUs (AMD EPYC).", "r²SCAN+rVV10 relaxation, perturbation theory and Allen–Feldman sums in our DFT code, 2 runs (100 atoms): 635 to 675 s each on 16 vCPUs (AMD EPYC)."]}